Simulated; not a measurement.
{"formula": "ZnCr2S4", "space_group": "Fd-3m", "property": "the optical frequencies, with the atoms that move in each", "method": {"name": "lattice dynamics at Γ, starting from the crystal as relaxed in SCAN", "program": "VASP 6.6.1", "run_in": "SCAN", "as_run": ["VASP calculated the vibrations at Γ from displacements in SCAN, for the relaxed crystal, in its magnetic order."], "in_general": "The harmonic frequencies at the zone centre of the primitive cell are calculated in the ground state's own method and magnetic order, for a metal or an insulator. They leave out the longitudinal shift, anharmonicity and the rest of the zone, so they can't show that a crystal is stable. Against 15 or more crystals' measurements, r²SCAN's and HSE06's highest frequency was typically 2 or 3% off, more if soft. Our DFT code gives the force constants, or VASP the forces on displaced atoms, from which our own scripts take them. The scripts impose the crystal's symmetry and the acoustic sum rule, and find the modes."}, "notes": ["VASP calculated the vibrations at Γ from displacements in SCAN, for the relaxed crystal, in its magnetic order."], "structure": {"origin_choice": 2, "cell": {"a": 9.98}, "sites": [["Zn", "8a", 0.125, 0.125, 0.125], ["Cr", "16d", 0.5, 0.5, 0.5], ["S", "32e", 0.2594, 0.2594, 0.2594]], "relaxed_in": "SCAN", "starting_structure": "a measured one from the Crystallography Open Database"}, "values": {"lowest_optical_vibration_at_Γ_in_cm⁻¹": 130, "highest_vibration_at_Γ_without_the_longitudinal_shift_in_cm⁻¹": 391}, "notes_on_the_results": {"notes": ["Optical vibrations at Γ in cm⁻¹, each with the element that has the largest share of its kinetic energy: 130 (×3, 53% Zn), 134 (×3, 88% Zn), 141 (×3, 58% Cr), 212 (×2, 77% Cr), 250 (×3, 100% S), 256 (×3, 50% Cr), 262 (×2, 100% S), 296 (×3, 95% S), 309 (×3, 58% S), 312 (77% Cr), 313 (×2, 77% S), 330 (×3, 53% Cr), 349 (×3, 94% S), 376 (×3, 60% S), 384 (77% S), 391 (100% S). In a polar crystal these are the transverse frequencies.", "Each element's frequency in cm⁻¹, if one of its atoms moved in every primitive cell, all in step, with the other atoms held, as a root mean square over sites and directions: Zn 165, Cr 262 and S 292. The root mean square of all the frequencies at Γ, with the three acoustic ones as zero, is 269 cm⁻¹."]}, "run_times": {"this_calculation": ["VASP, SCAN forces in one displaced cell for Γ phonons, 6 runs (14 atoms, 5×5×5 k-mesh, spin-polarised): 8.4 to 30 min each on 16 vCPUs, summing to 83 min."]}}